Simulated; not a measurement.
{"formula": "Sr2CoFeO6", "space_group": "I4/mmm", "property": "magnetic moments under pressure", "method": {"name": "r²SCAN+U (U = 2.3 eV on Co and 2.5 eV on Fe), from cells of slightly less and more volume with the shape and atoms relaxed, at 0 K", "program": "dft", "known_error": "In our tests of r²SCAN on three strongly magnetic metals, the net moment's fall with pressure was within 12% of the measured one in two of them, but three times too small in YFe₂, and in 29 crystals whose d ln m/d ln V was 1 or more, another meta-GGA found no magnetic order in half, and typically differed by a factor of two in the rest."}, "notes": ["The remaining notes are on the crystal's structure and ground state.", "r²SCAN+U can choose the wrong magnetic order, or give one to a crystal that really has none."], "caution": "The crystal's structure or ground state is in some doubt; see the notes after the results.", "structure": {"cell": {"a": 5.492, "c": 7.56}, "sites": [["Sr", "4d", 0, 0.5, 0.25], ["Co", "2a", 0, 0, 0], ["Fe", "2b", 0, 0, 0.5], ["O", "4e", 0, 0, 0.2367], ["O", "8h", 0.2592, 0.2592, 0]], "relaxed_in": "r²SCAN+U (U = 2.3 eV on Co and 2.5 eV on Fe)", "starting_structure": "a calculated one from the Alexandria database"}, "values": {"log_moment_slope_with_log_volume": 0.37, "hydrostatic_bulk_modulus_GPa": 140}, "ground_state": {"method": "r²SCAN+U", "program": "dft", "energy_above_hull_meV_per_atom": 32, "magnetic_order": "ferromagnetic"}, "notes_on_the_results": {"notes": ["With 2% less and more volume (steps of 0.02 in ln V), and the shape and atoms relaxed, in the same magnetic order, the pressure changes by +3.01 and −2.60 GPa, which is a bulk modulus of 140 GPa. Each 1% of volume changes a by 0.31% and c by 0.37%.", "The integral of the spin density's size, which is 0.75 μB per atom, changes by −0.63% when squeezed and by +0.85% when stretched, so d ln m/d ln V is 0.37. The net moment changes by −0.013 and +0.061 μB per formula unit.", "The remaining notes are on the crystal's structure and ground state.", "The Co and Fe ions lie on a symmetry axis and, by a rough count from the net moment, may have their d level partly filled, and no run started from a Jahn–Teller distortion that alternates from ion to ion. So r²SCAN+U could have missed a gap that needs such a distortion, or an order of the orbitals or charges.", "The crystal comes out as a metal with its U, which suits insulators: a U favours moments, and an order of charges or orbitals that would open a gap can be missed."]}, "run_times": {"this_property": ["r²SCAN+U relaxation in a fixed cell, 5 runs (10 atoms, 9×9×9 k-mesh, spin-polarised): from 12 s to 16 s (both of those: 4 steps) on 16 vCPUs, summing to 69 s."]}}